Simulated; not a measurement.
{"formula": "MnScInSe3", "space_group": "Cmcm", "property": "band gap", "method": {"name": "HSE06, without phonons or spin–orbit coupling", "program": "dft", "known_error": "In our tests on eight chalcogenides of divalent manganese, HSE06 missed the measured gap by 0.3 eV on average, and was about 1 eV too narrow in the one oxide."}, "notes": ["Whether the gap is direct is judged in the zone of the magnetic cell, which is twice as large as the crystal's primitive cell and folds its bands.", "HSE06 with spin–orbit coupling isn't set up here for magnets.", "Spin–orbit coupling, which is left out, may change this gap.", "The remaining notes are on the crystal's structure and ground state.", "r²SCAN+rVV10 can choose the wrong magnetic order, or give one to a crystal that really has none."], "structure": {"cell": {"a": 3.919, "b": 13.971, "c": 10.567}, "sites": [["Mn", "4c", 0, 0.4426, 0.25], ["Sc", "4a", 0, 0, 0], ["In", "4c", 0, 0.738, 0.25], ["Se", "4c", 0, 0.057, 0.25], ["Se", "8f", 0, 0.3678, 0.0399]], "relaxed_in": "r²SCAN+rVV10", "starting_structure": "a calculated one from the Alexandria database"}, "values": {"band_gap_eV": 1.68, "gap_type": "indirect", "least_direct_gap_eV": 1.87, "band_gap_with_spin_orbit_eV": null}, "ground_state": {"method": "r²SCAN+rVV10", "program": "dft", "energy_above_hull_meV_per_atom": 64, "band_gap_eV": 1.11, "magnetic_order": "antiferromagnetic"}, "run_times": {"this_property": ["HSE06 single point with band energies (24 atoms, 12 k-points, bands at 12 k-points, spin-polarised): 2.6 min on 32 vCPUs (AMD EPYC)."]}}